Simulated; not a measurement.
{"material": "ScPtIn", "space_group": "P-62m (189)", "method": "Plane-wave PAW DFT in our DFT code, on a perfect, fully ordered crystal, which may really be disordered, or stable only at another pressure or temperature. The main method, r²SCAN, relaxed it at 0 K within its space group, and searched its primitive cell for a lower electronic or magnetic state. Its Fermi surface is in r²SCAN, PBEsol, LAK (the meta-GGA of Lebeda, Aschebrock and Kümmel), HSE06 and r²SCAN with spin–orbit coupling, all from that structure and any moments, with no further search. Spin–orbit coupling is left out unless it's named. The interpolated bands were cut into sheets at a row of energies, for a thermal mean at 295 K, and Chambers's formula was summed over the electrons' semiclassical orbits on them, without magnetic breakdown. Except in any section on phonons, the scattering isn't calculated. Every state is assumed to have either the same mean free path λ or the same relaxation time, whose size then cancels from the weak-field Hall coefficient. In r²SCAN, PBEsol, LAK and r²SCAN with spin–orbit coupling the sheets are the program's coarser ones, since the run with the usual ones failed. The Hall tensors for assumed scattering in r²SCAN, PBEsol, LAK and r²SCAN with spin–orbit coupling, at 295 K, and any bands' parts of them, come instead from further runs, in which our own code summed the weak-field limit of Chambers's formula over the sheets' triangles, with no orbits. Those sheets were cut at the usual accuracy, though in r²SCAN, PBEsol, LAK and r²SCAN with spin–orbit coupling without the program's optional refinement.", "definitions": "The Hall tensor R is that of E = (R B) × J, and is negative for electrons. Its mean is a third of its trace. The Hall density is 1/|eR|, from that mean, and counts the carriers only for a single round pocket. ρλ is the resistivity times an equal path, and its mean is that of the mean conductivity. The Hall mobility is the size of the mean R over the mean resistivity, so in an anisotropic metal it mixes directions. It's left out where the anisotropy is extreme, or puts it above the mobility for every choice of axes. The ballistic conductance is per area of the named plane. x lies along a, y in the plane of a and b, and z at right angles to both.", "tests": "Our tests, as shares of a Hall tensor's largest component (or of 0.5e-10 m³/C, if that is more), for assumed scattering: in the main method, finer meshes and sheets moved about 4,000 metals' tensors at 0 K by a median 0.3%, about one in 100 by over 10%, and the worst by 56%. Our own sum over the triangles stands in for the orbits where the usual sheets failed, where ρλ differs over tenfold between directions, or where the tensors at 0 and 295 K lie very far apart. In PBEsol, VASP with BoltzTraP2 repeated 131 cells of up to 8 atoms within a median 2.5% for equal paths and 5% for equal times, though a tenth were over about 20% off, and the worst 73%. The finer settings moved the mean transverse magnetoresistance at 100 T nm by a median 0.3% of itself and up to 20%, where it's over 0.001%. HSE06's k-mesh is twice as coarse as the others', and neither it nor the phonons' meshes were tested.", "lab_check": "Our Hall coefficients missed their lab check, which was fixed beforehand for equal paths. In 15 nonmagnetic compounds at room temperature, two of them silicides and none an aluminide, the main method's differed from the measured ones by a median 59%, with one sign wrong, and 5 of 14 elements' signs were wrong too. For equal times the compounds' differed by 57%, with no sign wrong. With the phonons' own scattering they differed by 39%, with no sign wrong, in the 14 that gave a value. Most of the measurements are of films or were read off figures, and three doubtful ones were left out. Other studies of three of our worst misses, which we looked for only afterwards, differ from those used by up to tenfold and lie nearer to ours, so these figures may overstate our errors up to twofold.", "series": ["Crystals in P-62m with 3 In, 1+2 Pt and 3 X in the primitive cell: Hall coefficients"], "doubts": ["Some of these results are doubtful; see the notes after them."], "with_the_phonons'_scattering": "Its phonons weren't calculated, so its stability is unchecked too.", "Hall_coefficient_at_295_K_for_assumed_scattering_1e-10_m3_C": {"r²SCAN": {"equal_mean_free_paths": {"field along a": 1.69, "field along c": 10.1, "mean": 4.48}, "equal_relaxation_times": {"field along a": 1.52, "field along c": 15.6, "mean": 6.22}}, "PBEsol": {"equal_mean_free_paths": {"field along a": 2.14, "field along c": 9.14, "mean": 4.47}, "equal_relaxation_times": {"field along a": 1.74, "field along c": 15.4, "mean": 6.31}}, "LAK": {"equal_mean_free_paths": {"field along a": 1.37, "field along c": 9.77, "mean": 4.17}, "equal_relaxation_times": {"field along a": 1.41, "field along c": 15.3, "mean": 6.04}}, "HSE06": {"equal_mean_free_paths": {"field along a": 0.252, "field along c": 9.9, "mean": 3.47}, "equal_relaxation_times": {"field along a": 0.735, "field along c": 14.6, "mean": 5.37}}, "r²SCAN with spin–orbit coupling": {"equal_mean_free_paths": {"field along a": 1.73, "field along c": 11.2, "mean": 4.88}, "equal_relaxation_times": {"field along a": 1.86, "field along c": 16.4, "mean": 6.71}}}, "its_mean_for_equal_paths": {"sign": "All 5 methods with a value have it positive, though they share that assumption.", "range_across_methods_1e-10_m3_C": 1.41, "as_percent_of_their_mean_size": 33.0}, "from_that_mean": {"r²SCAN": {"sign": "as of holes", "Hall_density_1e22_per_cm3": 1.39, "Hall_density_per_atom": 0.271, "Hall_mobility_for_each_nm_of_path_cm2_V_s": 2.96}, "PBEsol": {"sign": "as of holes", "Hall_density_1e22_per_cm3": 1.4, "Hall_density_per_atom": 0.271, "Hall_mobility_for_each_nm_of_path_cm2_V_s": 2.98}, "LAK": {"sign": "as of holes", "Hall_density_1e22_per_cm3": 1.5, "Hall_density_per_atom": 0.291, "Hall_mobility_for_each_nm_of_path_cm2_V_s": 2.79}, "HSE06": {"sign": "as of holes", "Hall_density_1e22_per_cm3": 1.8, "Hall_density_per_atom": 0.349, "Hall_mobility_for_each_nm_of_path_cm2_V_s": 2.35}, "r²SCAN with spin–orbit coupling": {"sign": "as of holes", "Hall_density_1e22_per_cm3": 1.28, "Hall_density_per_atom": 0.248, "Hall_mobility_for_each_nm_of_path_cm2_V_s": 2.75}}, "by_band_in_r²SCAN_for_equal_paths": {"about": "The bands near the Fermi level, upwards in energy, but for those with next to no part. Two that a screw axis sticks together on a face of the zone count as one.", "bands": [{"percent_of_the_conductivity": 11.9, "part_of_the_mean_Hall_coefficient_1e-10_m3_C": 1.62}, {"percent_of_the_conductivity": 37.8, "part_of_the_mean_Hall_coefficient_1e-10_m3_C": 1.81}, {"percent_of_the_conductivity": 27.2, "part_of_the_mean_Hall_coefficient_1e-10_m3_C": 1.5}, {"percent_of_the_conductivity": 16.5, "part_of_the_mean_Hall_coefficient_1e-10_m3_C": -0.013}, {"percent_of_the_conductivity": 6.6, "part_of_the_mean_Hall_coefficient_1e-10_m3_C": -0.445}]}, "magnetoresistance": {"about": "The rise of the resistivity in a field, in % and to no finer than 0.001, for equal paths. It depends only on the field times the path. A mean is over fields and currents along x, y and z. These values have no lab check.", "transverse_mean": {"r²SCAN": {"100 T nm": 1.1, "1000 T nm": 24.0}, "PBEsol": {"100 T nm": 1.1, "1000 T nm": 26.0}, "LAK": {"100 T nm": 1.2, "1000 T nm": 25.0}, "HSE06": {"100 T nm": 1.4, "1000 T nm": 29.0}, "r²SCAN with spin–orbit coupling": {"100 T nm": 0.82, "1000 T nm": 21.0}}, "longitudinal_mean": {"r²SCAN": {"100 T nm": 0.49, "1000 T nm": 9.0}, "PBEsol": {"100 T nm": 0.47, "1000 T nm": 9.3}, "LAK": {"100 T nm": 0.52, "1000 T nm": 8.9}, "HSE06": {"100 T nm": 0.66, "1000 T nm": 10.0}, "r²SCAN with spin–orbit coupling": {"100 T nm": 0.33, "1000 T nm": 7.7}}, "in_r²SCAN_at_100_T_nm": {"field along x": {"current along x": 0.7, "current along y": 1.7, "current along z": 1.0}, "field along y": {"current along x": 1.7, "current along y": 0.69, "current along z": 1.0}, "field along z": {"current along x": 0.67, "current along y": 0.67, "current along z": 0.091}}}, "Fermi_surface": {"r²SCAN": {"rho_lambda_1e-16_ohm_m2": {"along a": 21.4, "along c": 9.5, "mean": 15.1}, "mean_speed_1e5_m_s": 4.4, "ballistic_conductance_1e15_S_m2": {"(0001)": 0.615, "(10-10)": 0.37, "(11-20)": 0.366, "(10-11)": 0.611}}, "PBEsol": {"rho_lambda_1e-16_ohm_m2": {"along a": 21.6, "along c": 9.33, "mean": 15.0}, "mean_speed_1e5_m_s": 4.1, "ballistic_conductance_1e15_S_m2": {"(0001)": 0.625, "(10-10)": 0.369, "(11-20)": 0.367, "(10-11)": 0.619}}, "LAK": {"rho_lambda_1e-16_ohm_m2": {"along a": 21.0, "along c": 9.49, "mean": 15.0}, "mean_speed_1e5_m_s": 4.48, "ballistic_conductance_1e15_S_m2": {"(0001)": 0.619, "(10-10)": 0.379, "(11-20)": 0.375, "(10-11)": 0.615}}, "HSE06": {"rho_lambda_1e-16_ohm_m2": {"along a": 21.0, "along c": 9.23, "mean": 14.7}, "mean_speed_1e5_m_s": 5.37, "ballistic_conductance_1e15_S_m2": {"(0001)": 0.636, "(10-10)": 0.379, "(11-20)": 0.378, "(10-11)": 0.627}}, "r²SCAN with spin–orbit coupling": {"rho_lambda_1e-16_ohm_m2": {"along a": 23.6, "along c": 11.9, "mean": 17.8}, "mean_speed_1e5_m_s": 4.07, "ballistic_conductance_1e15_S_m2": {"(0001)": 0.494, "(10-10)": 0.323, "(11-20)": 0.319, "(10-11)": 0.502}}}, "at_0_K": {"Hall_coefficient_1e-10_m3_C": {"r²SCAN": {"equal_mean_free_paths": {"field along a": 2.13, "field along c": 10.7, "mean": 4.99}, "equal_relaxation_times": {"field along a": 1.71, "field along c": 15.4, "mean": 6.28}}}, "largest_change_of_a_component_with_finer_meshes_and_sheets_in_r²SCAN": {"equal_mean_free_paths": {"1e-10_m3_C": 0.062, "percent_of_the_largest_component": 0.6}, "equal_relaxation_times": {"1e-10_m3_C": 0.05, "percent_of_the_largest_component": 0.3}}}, "copper_calculated_likewise": {"Hall_coefficient_at_295_K_1e-10_m3_C": {"with_the_phonons'_scattering": {"r²SCAN": -0.399, "PBEsol": -0.389, "RPBE": -0.477}, "equal_mean_free_paths": {"r²SCAN": -0.357, "PBEsol": -0.358, "LAK": -0.35, "HSE06": -0.375}, "equal_relaxation_times": {"r²SCAN": -0.452, "PBEsol": -0.453, "LAK": -0.444, "HSE06": -0.472}}, "transverse_magnetoresistance_at_100_T_nm_percent": {"r²SCAN": 0.027, "PBEsol": 0.027, "LAK": 0.027, "HSE06": 0.028}}, "structure_in_r²SCAN": {"conventional_cell": {"lengths_A": [7.5596, 7.5596, 3.5302], "angles_deg": [90.0, 90.0, 120.0]}, "primitive_vectors_A": [[7.5596, 0.0, 0.0], [-3.7798, 6.5468, 0.0], [0.0, 0.0, 3.5302]], "fractional_sites": [["Sc", 0.3994, 0.0, 0.0], ["Sc", 0.0, 0.3994, 0.0], ["Sc", 0.6006, 0.6006, 0.0], ["Pt", 0.0, 0.0, 0.0], ["Pt", 0.3333, 0.6667, 0.5], ["Pt", 0.6667, 0.3333, 0.5], ["In", 0.7274, 0.0, 0.5], ["In", 0.0, 0.7274, 0.5], ["In", 0.2726, 0.2726, 0.5]]}, "notes_on_the_results": {"doubts": ["In HSE06 the program warned of a possible lower state, with a gap or unpaired spins, though true metals can get that warning too. None was searched for.", "In r²SCAN its ρλ differs 2.3-fold between directions, so a polycrystal's Hall coefficient can lie far from this mean."]}, "run_times": ["r²SCAN relaxation of the crystal, with a search for lower electronic states, in our DFT code (9 atoms): 279 s on 32 vCPUs (Intel Xeon).", "r²SCAN Fermi sheets at 295 K, with their orbits in a magnetic field, in our DFT code, in which at least one calculation stopped for want of memory: 64 s on 16 vCPUs (AMD EPYC).", "r²SCAN Fermi sheets at 295 K, with their orbits in a magnetic field, in our DFT code (9 atoms): 38 s on 16 vCPUs (AMD EPYC).", "r²SCAN Fermi sheets at 0 K, with their orbits in a magnetic field, in our DFT code, 2 runs (9 atoms): 52 to 138 s each on 16 vCPUs (AMD EPYC 9755).", "PBEsol Fermi sheets at 295 K, with their orbits in a magnetic field, in our DFT code, in which at least one calculation stopped for want of memory: 129 s on 16 vCPUs (AMD EPYC 9755).", "PBEsol Fermi sheets at 295 K, with their orbits in a magnetic field, in our DFT code (9 atoms): 30 s on 16 vCPUs (Intel Xeon).", "LAK Fermi sheets at 295 K, with their orbits in a magnetic field, in our DFT code, in which at least one calculation stopped for want of memory: 72 s on 16 vCPUs (AMD EPYC).", "LAK Fermi sheets at 295 K, with their orbits in a magnetic field, in our DFT code (9 atoms): 45 s on 16 vCPUs (Intel Xeon).", "HSE06 Fermi sheets at 295 K, with their orbits in a magnetic field, in our DFT code (9 atoms): 246 s on 16 vCPUs (AMD EPYC).", "r²SCAN with spin–orbit coupling Fermi sheets at 295 K, with their orbits in a magnetic field, in our DFT code, in which at least one calculation stopped for want of memory: 435 s on 16 vCPUs (Intel Xeon).", "r²SCAN with spin–orbit coupling Fermi sheets at 295 K, with their orbits in a magnetic field, in our DFT code (9 atoms): 127 s on 16 vCPUs (Intel Xeon).", "r²SCAN Fermi sheets at 295 K, for the sum over their triangles, in our DFT code (9 atoms): 97 s on 16 vCPUs (Intel Xeon).", "PBEsol Fermi sheets at 295 K, for the sum over their triangles, in our DFT code (9 atoms): 44 s on 16 vCPUs (Intel Xeon).", "LAK Fermi sheets at 295 K, for the sum over their triangles, in our DFT code (9 atoms): 94 s on 16 vCPUs (Intel Xeon).", "r²SCAN with spin–orbit coupling Fermi sheets at 295 K, for the sum over their triangles, in our DFT code (9 atoms): 156 s on 16 vCPUs (AMD EPYC)."]}